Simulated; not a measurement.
{"formula": "Na2CeCo3F12", "space_group": "R-3m", "property": "magnetic ground state among collinear orders", "method": {"name": "r²SCAN+U (U = 1 eV on Ce and 2.3 eV on Co)", "program": "dft", "known_error": "On oxides and halides with a U in our tests, it told rightly whether a magnet has a net moment or is an antiferromagnet in 158 of 184, missed measured ordered moments by 0.3 μB on average, and gave an order to 10 of 11 that really have none."}, "notes": ["The moments are spins alone, and a site's is that within a sphere whose radius is about 0.4 of its atom's shortest bond.", "A label such as F1 counts that element's sites, in the structure's order.", "In our tests on five chlorides and bromides, the gap in r²SCAN with a U was up to 1.5 eV too narrow. We have tested no fluoride, whose gap may be several eV too narrow."], "caution": "Some of these results are doubtful; see the notes after them.", "structure": {"cell": {"a": 6.848, "c": 21.109}, "sites": [["Na", "6c", 0, 0, 0.423], ["Ce", "3a", 0, 0, 0], ["Co", "9d", 0.5, 0, 0.5], ["F", "18h", 0.1363, 0.8637, 0.1993], ["F", "18h", 0.141, 0.859, 0.0651]], "relaxed_in": "r²SCAN+U (U = 1 eV on Ce and 2.3 eV on Co)", "starting_structure": "a calculated one from the Alexandria database"}, "values": {"magnetic_order": "ferrimagnetic", "kind_of_order_is_decided_in_this_method": false, "net_moment_μB_per_formula_unit": 3.0, "magnetisation_T": 0.12, "site_moments_μB": {"Co": [2.59, -2.58], "F1": [0.07, 0.0]}, "list_of_orders": [{"order": "spins opposed in 2/3 of the Co–Co pairs at 3.42 Å, 1/3 at 5.93 Å and 1/3 at 7.31 Å", "energy_meV_per_magnetic_atom": -9.2}, {"order": "spins opposed in 2/3 of the Co–Co pairs at 3.42 Å, 2/3 at 5.93 Å and 1/3 at 7.31 Å", "energy_meV_per_magnetic_atom": -9.1}, {"order": "the ground state's order (spins opposed in 2/3 of the Co–Co pairs at 3.42 Å, 2/3 at 5.93 Å and 2/3 at 7.31 Å)", "energy_meV_per_magnetic_atom": -9.1}, {"order": "spins opposed in 1/3 of the Co–Co pairs at 3.42 Å, 2/3 at 5.93 Å and 2/3 at 7.31 Å", "energy_meV_per_magnetic_atom": -4.6}, {"order": "parallel spins", "energy_meV_per_magnetic_atom": 0}]}, "ground_state": {"method": "r²SCAN+U", "program": "dft", "energy_above_hull_meV_per_atom": 176}, "notes_on_the_results": {"notes": ["By their coarse meshes of k-points, the list's energies can be several meV off.", "The magnetic order is undecided, since the lowest states are too close to rank with confidence. One of them has opposed spins and no net moment, and the values are for another. Spins are opposed in 2/3 of the Co–Co pairs at 3.42 Å.", "This is the lowest state found from seven collinear starts. The list's distances and energies, per Co, are from rougher runs with fewer k-points, on the structure relaxed from parallel spins. With the full k-points, and relaxed only where that promised a gain, this state lies 9.1 meV per Co below parallel spins. Relaxing this order promised next to no gain, so its structure is the one to which the parallel start relaxed. The gap depends on the order: in r²SCAN+U and on the same k-points, another state, with opposed spins and no net moment, has a gap that is 0.07 eV wider. The list leaves out further states, from 0.0 up.", "By our own fit to the orders' energies, the Co–Co pairs at 3.42 Å favour opposed spins, yet this order has 1/3 of them parallel. So a non-collinear order, which this search leaves out, may be lower.", "The electrons with a U may settle in several states, and this is the lowest that a search found in this cell. A run that starts from free atoms' orbitals, with high parallel spins, ends instead in another insulating state. That lies 9 meV per atom above the lowest state that a search of the orbitals finds, with both on a starting guess that a learned potential had relaxed and DFT hadn't."]}}